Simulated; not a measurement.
{"material": "amorphous SiO₂/largely crystalline HfO₂ with an oxide layer of 50% La and 50% Zr, at 3.6×10¹⁴ cations/cm²", "family": "thinner and thicker dipole layers between amorphous silica and largely crystalline hafnia", "design": {"dopant": "La", "codopant": "Zr", "share": 50, "cations": 4}, "added_cations_1e14_per_cm2": {"La": 1.81, "Zr": 1.81}, "method": "Learned potentials made this structure. NEP89 quenched the two films, and PET-MAD relaxed them, and then, with every mass set to 25 u, melted the middle of the stack at 5000 K, held it at 3200 K for 4.5 ps, cooled it to 1400 K in 9 ps and then to 100 K, and relaxed it. r²SCAN at 500 eV (PAW, Γ point, dipole correction) then relaxed it for up to 12 steps, towards 0.12 eV/Å. Atoms tagged 0 stayed where the potentials put them, and those tagged 2 moved as one body. The undoped stacks' and crystalline oxides' values were calculated beforehand in the DFT code, with the same PAW files. A threshold shift is the vacuum step of a blank, which is the same stack with a layer of HfO₂, less this stack's. The blank's layer has as many cations as this one. What HSE06 adds to the blank is taken from a blank with eight. No cell was tested for whether bonds still join the silica to the hafnia.", "check_against_measurements": "At this dose the method failed its check. With La, Al and Y, mean shifts from the blank were 0.165 V off, where predicting no shift gives 0.166, though the three came out in the measured order. From the stack with no layer, which wasn't the check's zero, they were 0.05 V off. The measured values were interpolated or scaled from other doses, and the other elements and quantities are unchecked at this one. Measured with La alone, in other stacks: −55 mV for each 10¹⁴/cm² (Suarez-Segovia et al., IEEE Electron Device Letters), and −0.35 V from a cap of unknown dose (Sato et al., VLSI Symposium 2008). No measured shift was compared for Zr.", "limits": "There is no silicon channel, gate metal or fixed charge, and the layer was put at the interface by hand. The potentials have no explicit long-range electrostatics. PET-MAD's energies favour large dipoles more than r²SCAN's do, so it probably exaggerates differences between layers. The slab's free faces can set its gap. The melt's height is fixed by an assumed volume for each oxide, which the added thickness mostly repeats.", "note": "This is one small glass. Its step scatters from glass to glass by 0.6 to 1.2 V, depending on the layer, so only the mean of many is a prediction. A state's shares are as the DFT code divides it among the atoms, and another division would give other shares.", "zero_of_the_shifts": "The blank only adds HfO₂ to HfO₂, which should shift nothing, yet its vacuum step lies 0.21 ± 0.05 V from that of the stack with no layer, for an unknown cause. So the zero of these shifts is unsure by about that much, and those from the blank were mostly more negative than the measured ones.", "threshold_shift_of_all_cells_V": {"mean": -0.257, "standard_error": 0.071, "cells": 127, "mean_from_the_stack_with_no_layer": -0.046}, "r2SCAN": {"vacuum_step_hafnia_less_silica_eV": -0.442, "slab_gap_eV": 4.033, "highest_filled_state_shares": {"O": 0.95, "Si": 0.0, "Hf": 0.05, "La": 0.0, "Zr": 0.0}, "lowest_empty_state_shares": {"O": 0.36, "Si": 0.01, "Hf": 0.25, "La": 0.37, "Zr": 0.01}, "threshold_shift_V": -0.319, "largest_force_left_eV_per_angstrom": 0.105, "dopants": {"La": {"effective_coordination_number": 5.93, "oxygen_bond_angstrom": 2.52, "share_of_its_oxygens_on_Si": 0.21, "share_of_its_oxygens_on_Hf": 0.86}, "Zr": {"effective_coordination_number": 5.06, "oxygen_bond_angstrom": 2.055, "share_of_its_oxygens_on_Si": 0.36, "share_of_its_oxygens_on_Hf": 0.64}}, "Si_O_Si_bridges": 44, "oxygens_on_one_Si": 7, "O_O_bonds": 0}, "structure_from_the_learned_potentials": {"cell_angstrom": [10.5, 10.5, 28.0], "elements": "O Si O O O Si Si Si Si O O Si O O Si O O Si O O O Si O O O O O Si Si Si O O O O O Si O Si O Si O O O Si Si O O O Si Si O O Si O Si O O O O O O Si O O Si O O O O O O Si Hf O O Hf O Hf O Hf O O Hf O Hf O O O O O Hf Hf Hf O O Hf O O O Hf O Hf O Hf O O O O Hf Hf Hf Hf O Hf O O O Hf O O O O O Hf O Hf O O O O Hf O O O O Hf O O O O O Hf O O O La O O O Zr La O O Zr O", "tags": "00010110100001111010110111100011010001011100000110011110100001100101011122221121112222111111222122112222111122111222211221212211111221112122221111111111111", "positions_angstrom": [[9.705, 2.914, 5.297], [5.353, 4.503, 6.708], [2.316, 9.972, 5.822], [6.259, 3.502, 10.594], [0.91, 6.389, 7.638], [9.068, 6.274, 12.037], [3.616, 1.386, 13.344], [0.956, 6.766, 6.039], [1.455, 7.206, 11.688], [6.154, 0.969, 7.904], [7.594, 1.298, 5.736], [10.492, 2.656, 8.448], [0.578, 3.699, 7.352], [7.47, 8.706, 9.997], [5.227, 3.243, 11.857], [1.455, 7.236, 10.059], [1.785, 10.016, 10.292], [9.18, 1.547, 6.074], [5.637, 10.393, 10.142], [6.654, 5.392, 6.329], [1.246, 3.631, 11.65], [1.544, 10.061, 11.883], [1.204, 1.643, 8.826], [10.469, 10.223, 12.257], [6.283, 9.029, 12.344], [5.821, 4.006, 13.163], [9.31, 4.642, 12.124], [7.882, 5.614, 7.334], [3.874, 9.891, 6.359], [2.011, 6.292, 8.824], [10.486, 6.982, 12.402], [6.333, 6.201, 9.977], [5.508, 2.968, 6.191], [2.394, 5.936, 12.06], [10.183, 0.298, 5.724], [0.75, 9.684, 6.288], [4.953, 0.424, 5.656], [7.615, 7.175, 9.599], [9.308, 1.839, 7.672], [2.452, 4.579, 11.153], [7.97, 0.302, 11.553], [3.885, 3.948, 11.337], [0.666, 5.363, 5.216], [6.073, 1.426, 6.338], [3.725, 6.947, 6.521], [9.153, 5.271, 6.49], [5.13, 4.514, 8.329], [2.238, 4.87, 9.56], [10.176, 3.468, 11.363], [10.303, 4.247, 6.031], [4.221, 5.457, 6.064], [9.934, 3.378, 9.777], [2.105, 0.352, 8.974], [8.828, 0.911, 14.103], [6.31, 4.646, 9.44], [3.804, 10.355, 7.923], [9.614, 2.2, 12.125], [2.442, 7.147, 5.585], [4.506, 8.368, 6.284], [0.769, 9.697, 7.921], [0.193, 8.203, 5.822], [6.835, 9.772, 11.028], [4.874, 1.714, 12.296], [7.91, 7.113, 7.985], [4.909, 0.551, 8.873], [2.023, 8.572, 12.335], [7.689, 4.542, 8.556], [3.564, 1.288, 9.51], [3.37, 6.848, 8.117], [2.362, 0.768, 12.526], [8.841, 6.594, 10.476], [9.208, 0.696, 12.536], [1.0, 6.488, 22.346], [0.991, 2.486, 20.778], [0.999, 5.011, 20.962], [4.497, 1.234, 22.358], [6.543, 9.888, 15.443], [3.226, 7.649, 15.531], [2.749, 5.337, 22.778], [9.73, 4.958, 17.491], [4.516, 3.925, 17.106], [3.235, 2.829, 13.991], [6.247, 3.897, 21.252], [6.249, 0.085, 22.784], [0.996, 1.23, 22.358], [7.995, 10.264, 20.964], [3.473, 1.345, 17.509], [9.426, 5.563, 15.478], [2.857, 9.052, 19.212], [2.582, 7.172, 17.536], [6.311, 5.346, 17.516], [4.583, 2.547, 18.647], [7.998, 6.486, 22.349], [4.494, 7.734, 20.77], [0.997, 10.266, 20.956], [9.984, 7.495, 15.523], [2.746, 2.527, 22.732], [7.993, 2.487, 20.772], [8.734, 8.688, 14.43], [8.411, 10.351, 15.772], [6.25, 7.777, 22.726], [7.997, 1.235, 22.356], [4.498, 10.262, 20.969], [2.747, 3.895, 21.256], [9.636, 3.5, 19.011], [2.838, 3.652, 19.106], [3.297, 5.58, 15.606], [8.128, 5.985, 18.399], [6.247, 9.149, 21.254], [9.746, 9.151, 21.242], [4.905, 0.505, 16.213], [2.843, 5.118, 17.565], [6.129, 1.346, 17.99], [4.498, 6.482, 22.353], [2.741, 7.78, 22.723], [9.74, 2.531, 22.734], [7.993, 7.737, 20.763], [1.044, 8.494, 18.456], [6.317, 7.353, 17.32], [9.748, 5.342, 22.776], [4.497, 5.01, 20.963], [1.067, 4.145, 17.171], [9.748, 7.782, 22.713], [4.543, 8.02, 18.51], [4.494, 2.483, 20.773], [2.746, 9.148, 21.248], [4.836, 7.594, 14.36], [6.278, 5.188, 15.492], [0.029, 6.867, 17.492], [6.258, 8.993, 19.171], [7.945, 7.985, 18.566], [9.749, 0.087, 22.774], [6.248, 5.335, 22.777], [9.689, 8.918, 19.222], [5.639, 2.267, 15.384], [7.879, 2.41, 18.469], [2.743, 0.085, 22.777], [8.84, 8.684, 16.848], [7.997, 5.014, 20.961], [1.0, 7.736, 20.76], [6.244, 2.528, 22.727], [9.746, 3.899, 21.257], [6.298, 3.767, 19.083], [8.895, 1.144, 17.289], [3.943, 0.3, 14.492], [7.903, 4.035, 14.433], [1.326, 7.96, 15.078], [0.96, 10.162, 17.515], [4.176, 9.058, 16.73], [6.664, 8.123, 14.003], [1.084, 1.776, 18.288], [4.573, 5.997, 18.489], [7.993, 3.798, 16.964], [4.611, 3.931, 14.959], [7.859, 6.526, 13.084]]}, "structure_after_r2SCAN": {"cell_angstrom": [10.5, 10.5, 28.0], "elements": "O Si O O O Si Si Si Si O O Si O O Si O O Si O O O Si O O O O O Si Si Si O O O O O Si O Si O Si O O O Si Si O O O Si Si O O Si O Si O O O O O O Si O O Si O O O O O O Si Hf O O Hf O Hf O Hf O O Hf O Hf O O O O O Hf Hf Hf O O Hf O O O Hf O Hf O Hf O O O O Hf Hf Hf Hf O Hf O O O Hf O O O O O Hf O Hf O O O O Hf O O O O Hf O O O O O Hf O O O La O O O Zr La O O Zr O", "tags": "00010110100001111010110111100011010001011100000110011110100001100101011122221121112222111111222122112222111122111222211221212211111221112122221111111111111", "positions_angstrom": [[9.705, 2.914, 5.297], [5.353, 4.503, 6.708], [2.316, 9.972, 5.822], [6.274, 3.373, 10.466], [0.91, 6.389, 7.638], [9.155, 6.193, 11.975], [3.782, 1.179, 13.279], [0.956, 6.766, 6.039], [1.52, 7.138, 11.683], [6.154, 0.969, 7.904], [7.594, 1.298, 5.736], [10.492, 2.656, 8.448], [0.578, 3.699, 7.352], [7.498, 8.662, 10.0], [5.308, 3.094, 11.764], [1.446, 7.202, 10.059], [1.974, 9.972, 10.231], [9.18, 1.547, 6.074], [5.641, 10.334, 10.105], [6.654, 5.392, 6.329], [1.335, 3.564, 11.597], [1.638, 9.995, 11.803], [1.204, 1.643, 8.826], [10.543, 10.176, 12.058], [6.386, 9.039, 12.353], [6.046, 3.76, 13.039], [9.391, 4.571, 12.083], [7.882, 5.614, 7.334], [3.874, 9.891, 6.359], [2.011, 6.292, 8.824], [10.573, 6.866, 12.41], [6.385, 6.152, 10.016], [5.508, 2.968, 6.191], [2.486, 5.885, 12.016], [10.183, 0.298, 5.724], [0.75, 9.684, 6.288], [4.953, 0.424, 5.656], [7.658, 7.135, 9.609], [9.308, 1.839, 7.672], [2.544, 4.526, 11.116], [8.024, 0.308, 11.45], [3.967, 3.894, 11.37], [0.666, 5.363, 5.216], [6.073, 1.426, 6.338], [3.725, 6.947, 6.521], [9.153, 5.271, 6.49], [5.13, 4.514, 8.329], [2.303, 4.859, 9.534], [10.261, 3.412, 11.345], [10.303, 4.247, 6.031], [4.221, 5.457, 6.064], [9.944, 3.365, 9.774], [2.148, 0.373, 8.936], [8.948, 0.756, 14.012], [6.319, 4.616, 9.432], [3.804, 10.355, 7.923], [9.686, 2.154, 12.129], [2.442, 7.147, 5.585], [4.506, 8.368, 6.284], [0.769, 9.697, 7.921], [0.193, 8.203, 5.822], [6.864, 9.752, 11.002], [4.939, 1.555, 12.142], [7.91, 7.113, 7.985], [4.909, 0.551, 8.873], [2.083, 8.515, 12.288], [7.689, 4.542, 8.556], [3.6, 1.361, 9.453], [3.37, 6.848, 8.117], [2.434, 0.658, 12.542], [8.934, 6.549, 10.42], [9.285, 0.613, 12.43], [1.432, 6.116, 22.184], [1.424, 2.114, 20.616], [1.432, 4.64, 20.8], [4.93, 0.862, 22.196], [6.885, 9.614, 15.387], [3.537, 7.34, 15.416], [3.182, 4.966, 22.616], [10.121, 4.627, 17.275], [4.896, 3.599, 16.973], [3.461, 2.586, 14.014], [6.679, 3.526, 21.09], [6.682, -0.286, 22.622], [1.428, 0.859, 22.195], [8.428, 9.893, 20.801], [3.855, 1.035, 17.369], [9.734, 5.233, 15.281], [3.273, 8.704, 19.052], [2.952, 6.83, 17.401], [6.706, 5.007, 17.37], [5.0, 2.214, 18.502], [8.43, 6.115, 22.186], [4.927, 7.363, 20.608], [1.43, 9.894, 20.794], [10.289, 7.172, 15.326], [3.179, 2.156, 22.57], [8.425, 2.116, 20.61], [9.073, 8.497, 14.291], [8.767, 10.043, 15.667], [6.682, 7.406, 22.564], [8.429, 0.864, 22.194], [4.931, 9.891, 20.807], [3.18, 3.524, 21.094], [10.041, 3.171, 18.835], [3.256, 3.313, 18.959], [3.656, 5.274, 15.486], [8.537, 5.621, 18.223], [6.68, 8.777, 21.092], [10.179, 8.78, 21.08], [5.232, 0.222, 16.043], [3.23, 4.79, 17.44], [6.528, 1.031, 17.786], [4.931, 6.11, 22.191], [3.174, 7.408, 22.561], [10.172, 2.16, 22.572], [8.426, 7.365, 20.601], [1.452, 8.146, 18.291], [6.721, 7.006, 17.158], [10.181, 4.971, 22.614], [4.929, 4.639, 20.801], [1.469, 3.815, 17.017], [10.18, 7.411, 22.551], [4.965, 7.696, 18.354], [4.927, 2.112, 20.611], [3.179, 8.777, 21.086], [5.108, 7.29, 14.21], [6.639, 4.837, 15.366], [0.396, 6.531, 17.277], [6.687, 8.648, 19.005], [8.364, 7.616, 18.42], [10.181, -0.284, 22.612], [6.68, 4.964, 22.614], [10.106, 8.546, 19.058], [6.0, 1.976, 15.199], [8.3, 2.071, 18.323], [3.175, -0.286, 22.615], [9.185, 8.35, 16.695], [8.43, 4.643, 20.798], [1.432, 7.365, 20.597], [6.677, 2.157, 22.565], [10.178, 3.528, 21.095], [6.713, 3.422, 18.924], [9.356, 0.813, 17.177], [4.215, 0.043, 14.338], [8.183, 3.544, 14.334], [1.644, 7.604, 14.918], [1.378, 9.796, 17.33], [4.547, 8.743, 16.574], [6.877, 7.986, 13.916], [1.475, 1.448, 18.112], [4.969, 5.678, 18.328], [8.395, 3.422, 16.787], [4.935, 3.668, 14.855], [7.941, 6.474, 12.969]]}, "run_times": ["melt and quench of 2 cells with the learned potential PET-MAD, 64 runs (155 atoms): 3,767 to 5,596 s each on 4 vCPUs (AMD EPYC, Intel Xeon).", "r²SCAN relaxation, 128 runs (155 atoms): 109 to 782 s each on 16 vCPUs (AMD EPYC, Intel Xeon).", "HSE06 single point, 3 runs (155 atoms): 532 to 714 s each on 16 vCPUs (AMD EPYC, Intel Xeon)."]}